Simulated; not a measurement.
{"formula": "C6H6CuN5", "space_group": "Pmmn", "property": "Bader charges", "method": {"name": "r²SCAN+rVV10, with Bader's analysis of the density", "program": "our DFT code", "known_error": "In our tests on over 100 crystals, our DFT code's and VASP's mean charges of an element differed by 0.01 e in the median, and by about 0.3 e at most, in perchlorates, where our DFT code's match a calculation with all the electrons."}, "notes": ["Sites are numbered by element in the order of the structure's list, and are given only where an element's atoms differ by 0.05 e or more.", "A Bader charge is not an oxidation state: in a salt it's usually smaller, and in an alloy it also counts how the atoms share the space.", "Our own script averages the atoms' charges, and gives any maximum of the density on a bond between two like atoms of a non-metal or metalloid to those atoms.", "The remaining notes are on the crystal's structure and ground state.", "The gap in r²SCAN+rVV10 is typically 20 to 30% too narrow, by our tests."], "values": {"mean_charges_e": {"Cu": 0.9, "C": 0.93, "N": -1.43, "H": 0.11}, "charges_of_unlike_sites_e": {"C1": 0.97, "C2": 0.06, "C3": 1.75, "N1": -1.49, "N2": -1.39, "N3": -1.43}, "mean_basin_volumes_Å3": {"Cu": 12.5, "C": 9.6, "N": 19.5, "H": 6.1}}, "structure": {"origin_choice": 2, "cell": {"a": 7.444, "b": 10.168, "c": 5.455}, "sites": [["Cu", "2a", 0.25, 0.25, 0.1265], ["C", "4e", 0.25, 0.0363, 0.526], ["C", "4e", 0.25, 0.5452, 0.7416], ["C", "4f", 0.5994, 0.25, 0.8174], ["N", "2b", 0.25, 0.75, 0.3016], ["N", "4e", 0.25, 0.1029, 0.3545], ["N", "4f", 0.041, 0.25, 0.913], ["H", "4e", 0.25, 0.0177, 0.9043], ["H", "8g", 0.1303, 0.6073, 0.7431]], "relaxed_in": "r²SCAN+rVV10", "starting_structure": "a measured one from the Crystallography Open Database"}, "ground_state": {"method": "r²SCAN+rVV10", "program": "our DFT code", "energy_above_hull_meV_per_atom": 281, "magnetic_order": "none"}, "notes_on_the_results": {"notes": ["The remaining notes are on the crystal's structure and ground state.", "Its volume ends 6% smaller than in the measured structure from which it began. The calculation leaves out thermal and zero-point expansion."]}, "run_times": {"this_property": ["Our DFT code, r²SCAN+rVV10 single point with Bader charges (36 atoms, 96 k-points): 19 s on 16 vCPUs (AMD EPYC)."]}}